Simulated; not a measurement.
{"formula": "BaSr2GaO4F", "space_group": "I4/mcm", "property": "Seebeck coefficient against doping and temperature", "of": {"carriers": "holes"}, "method": {"name": "Boltzmann equation at a constant relaxation time, on HSE06's bands with spin–orbit coupling, as our own script fitted them to its levels and r²SCAN's", "program": "The DFT code and BoltzTraP2 26.3.1"}, "notes": ["BoltzTraP2 interpolated the bands from 81 k-points that symmetry leaves distinct, and misses further points near the edges by about 4 meV.", "Each mass is that of one parabolic band with as many holes and the same conductivity or Seebeck coefficient.", "The values without an axis are for grains of all orientations side by side.", "While one sign of carrier conducts, the coefficient depends on how the relaxation time changes with energy, and not on its length. The second set of values has scattering in proportion to the density of states, which in doped crystals missed measurements by more, nearly always falling short, and sometimes had the wrong sign.", "Doping only moves the Fermi level in the static crystal's bands, which is crude at 10²¹ per cm³. Phonon drag and polarons are left out, and whether the crystal can be so doped or so heated isn't calculated.", "The remaining notes are on the crystal's structure and ground state.", "The gap in r²SCAN is typically 20 to 30% too narrow, by our tests."], "caution": "Some of these results are doubtful; see the notes after them.", "values": {"net_doping_per_cm3": [1e+18, 1e+19, 1e+20, 1e+21], "seebeck_coefficient_microvolt_per_K": {"300 K": [708, 510, 313, 130], "600 K": [782, 584, 386, 191], "900 K": [823, 624, 426, 230]}, "seebeck_coefficient_with_scattering_by_density_of_states_microvolt_per_K": {"300 K": [647, 449, 254, 78], "600 K": [734, 536, 338, 147], "900 K": [786, 588, 390, 196]}, "seebeck_coefficient_by_axis_microvolt_per_K": {"a": {"300 K": [720, 522, 326, 145], "600 K": [802, 604, 406, 212], "900 K": [840, 642, 444, 246]}, "c": {"300 K": [695, 497, 300, 111], "600 K": [755, 556, 358, 159], "900 K": [793, 595, 396, 198]}}, "conductivity_over_relaxation_time_1e18_per_ohm_m_s": {"300 K": [0.0097, 0.097, 0.95, 8.3], "600 K": [0.0064, 0.064, 0.63, 5.7], "900 K": [0.0046, 0.046, 0.46, 4.2]}, "conductivity_over_relaxation_time_by_axis_1e18_per_ohm_m_s": {"a": {"300 K": [0.0073, 0.073, 0.73, 6.7], "600 K": [0.0056, 0.056, 0.55, 5.1], "900 K": [0.0044, 0.044, 0.44, 4.2]}, "c": {"300 K": [0.014, 0.14, 1.4, 12], "600 K": [0.0081, 0.081, 0.79, 6.7], "900 K": [0.0051, 0.051, 0.5, 4.4]}}, "fermi_level_below_the_valence_band_top_eV": {"300 K": [-0.15, -0.09, -0.03, 0.05], "600 K": [-0.37, -0.25, -0.13, 0.0], "900 K": [-0.6, -0.42, -0.24, -0.06]}, "conductivity_mass_in_electron_masses": {"300 K": [2.9, 2.9, 3.0, 3.4], "600 K": [4.4, 4.4, 4.5, 5.0], "900 K": [6.1, 6.1, 6.1, 6.6]}, "seebeck_mass_in_electron_masses": {"300 K": [5.3, 5.3, 5.3, 5.0], "600 K": [4.7, 4.7, 4.7, 4.5], "900 K": [4.3, 4.3, 4.3, 4.1]}, "highest_power_factor_over_relaxation_time_1e10_W_per_m_K2_s": {"300 K": 15, "600 K": 21, "900 K": 22}, "doping_at_that_power_factor_per_cm3": {"300 K": 6e+20, "600 K": 1e+21, "900 K": 1e+21}, "seebeck_coefficient_at_that_power_factor_microvolt_per_K": {"300 K": 170, "600 K": 191, "900 K": 230}, "gap_of_these_bands_eV": 5.73}, "structure": {"cell": {"a": 6.904, "c": 11.427}, "sites": [["Ba", "4a", 0, 0, 0.25], ["Sr", "8h", 0.1676, 0.6676, 0], ["Ga", "4b", 0, 0.5, 0.25], ["O", "16l", 0.1432, 0.6432, 0.3577], ["F", "4c", 0, 0, 0]], "relaxed_in": "r²SCAN", "starting_structure": "a calculated one from the Materials Cloud three-dimensional crystals database, as copied in the data set Massive Atomic Diversity"}, "ground_state": {"method": "r²SCAN", "program": "dft", "energy_above_hull_meV_per_atom": 0, "magnetic_order": "none"}, "notes_on_the_results": {"notes": ["The bands are r²SCAN's, corrected by a fit to HSE06's own levels at 35 k-points. Near the edges the fit misses a point that is left out of it by about 3 meV, on average.", "The bands have a gap of 5.73 eV, against a gap of 4.78 eV in r²SCAN with spin–orbit coupling.", "Within 0.3 eV of their top, the valence bands have maxima at the zone-boundary point k = (0.5, 0.5, 0) (2 valleys), at the zone-boundary point k = (0, 0, 1) (one valley, 0.08 eV lower), at Γ (one valley, 0.10 eV lower), at Γ (one valley, 0.14 eV lower) and further off at other points. Here k is in the reciprocal axes of the conventional cell. Valleys with a barrier of under 15 meV between them count as one.", "The highest power factor is sought among the dopings of 10¹⁷ to 10²¹ per cm³ that give the coefficient the carriers' own sign, and leave the Fermi level within 0.5 eV of the gap. At 600 and 900 K it is still rising at one of those limits."], "on_the_method": {"known_error": "In our only tests with gaps over 1 eV in r²SCAN, on three oxides and TiCoSb, whose gaps reach 2.2 eV, it fell short of all 14 measured coefficients, typically by a third."}}, "run_times": {"this_property": ["r²SCAN+SOC single point with band energies, 5 runs (18 atoms, 32 k-points): from 12 s (bands at 5 k-points) to 58 s (bands at 75 k-points) on 16 vCPUs (AMD EPYC), summing to 1.9 min.", "Gaussian-process model of a hybrid's correction to the bands, 3 runs: 1 to 2 s each on 4 vCPUs, summing to 4 s.", "HSE06+SOC single point with band energies, 2 runs (18 atoms, 16 k-points, light settings): 2.6 min (bands at 12 k-points) and 3.7 min (bands at 18 k-points) on 16 vCPUs (AMD EPYC).", "BoltzTraP2, band interpolation and Boltzmann transport (18 atoms, 16 bands, 81 irreducible k-points): 6 s on 4 vCPUs (AMD EPYC).", "BoltzTraP2, band interpolation and search for valleys (18 atoms, 16 bands, 81 irreducible k-points): 3 s on 4 vCPUs (AMD EPYC).", "Together these used 2.2 vCPU-hours."]}}